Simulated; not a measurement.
{"series": "The resistance of grain boundaries in Al3Sc (L12): the misorientation of the (310) twin, on other planes through [001]", "what_changes": "the plane's inclination to (310). A member keeps its usual name, which may be another description of the same boundary.", "about": "These values are gathered from the members' own records, and the series may have further members that aren't given here. A pair of members is compared in the methods that have both. The methods disagree on it if two put it in opposite orders, each by more than any stated margin, and it's otherwise too close to tell if one is within that margin. Signs are counted likewise. A percentage is null where the mean size is within the margin. Agreement between methods doesn't show that they're right.", "quantities": [{"quantity": "the specific resistance at 300 K, in fΩ m²", "methods_and_checks": ["Landauer transmission from plane-wave DFT, in r²SCAN, PBEsol and LAK (the meta-GGA of Lebeda, Aschebrock and Kümmel), across one flat, ordered boundary that r²SCAN relaxed from potentials' proposals. The resistance leaves out the perfect crystals' ballistic one. We found no usable measurement of the resistance of a boundary or fault in such a compound. On elemental metals' clean boundaries this method missed its lab check, as in earlier studies, since real polycrystals resisted up to several times as much."], "members": [{"member": "Σ5 (310)[001] symmetric tilt boundary, at 0°", "r²SCAN": 1.79, "PBEsol": 1.76, "LAK": 1.81}, {"member": "Σ5 (210)[001] symmetric tilt boundary, at 45°", "r²SCAN": 1.54, "PBEsol": 1.48, "LAK": 1.57}], "agreement": {"margin": 0.02, "all methods": {"on_each_member's_sign": {"agree": 2, "disagree": 0}, "on_each_pair's_order": {"agree": 1, "disagree": 0}}, "PBEsol against r²SCAN": {"on_each_member's_sign": {"agree": 2, "disagree": 0}, "on_each_pair's_order": {"agree": 1, "disagree": 0}, "mean_difference": -0.045, "mean_absolute_difference_as_percent_of_the_mean_size": 2.7, "mean_absolute_difference_in_changes_between_members_as_percent_of_their_mean_size": 12.0}, "LAK against r²SCAN": {"on_each_member's_sign": {"agree": 2, "disagree": 0}, "on_each_pair's_order": {"agree": 1, "disagree": 0}, "mean_difference": 0.025, "mean_absolute_difference_as_percent_of_the_mean_size": 1.5, "mean_absolute_difference_in_changes_between_members_as_percent_of_their_mean_size": 4.0}}}]}